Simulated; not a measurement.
{"formula": "(O2)PdF5", "space_group": "P1", "property": "relaxed structure and formation energy", "method": {"name": "r²SCAN+rVV10", "program": "dft", "known_error": "On crystals of molecules or chains in our tests, it missed measured formation enthalpies by 0.07 eV per atom and volumes by 3% on average; but in 131 F-rich crystals, r²SCAN+rVV10, mostly without a U, made every volume smaller than the measured one, by 6% on average. Its competing phases and elements may have used one too. Put on one zero, their energies agreed within 0.13 meV per atom in nine of ten, but about one magnetic run in fifty ended in another state."}, "notes": ["The hull is built from a list of measured and predicted phases of these elements, in the same method. Most of those were relaxed by a learned potential and then loosely by DFT, which in a few left the potential's cell as it was.", "In our tests the cohesive energies of 22 transition metals missed by 0.4 eV per atom on average, and a compound carries its elements' errors in proportion.", "A label such as O1 counts that element's sites, in the structure's order.", "The formation energy is relative to fcc Pd (ferromagnetic in r²SCAN+rVV10, unlike the real metal; the moments lower that metal by about 10 meV per Pd atom), O₂ molecules and F₂ molecules.", "Our list of phases has no other structure of this formula, so none was compared.", "r²SCAN+rVV10 can give a metal moments that are too large, or that the real one lacks, and can choose the wrong order."], "caution": "Some of these results are doubtful; see the notes after them.", "values": {"formation_energy_eV_per_atom": -0.91, "energy_above_hull_meV_per_atom": 0, "cohesive_energy_eV_per_atom": 2.73, "band_gap_eV": 0.0, "states_at_fermi_level_per_eV_per_atom": 0.15, "unenhanced_sommerfeld_coefficient_mJ_per_K2_per_mol_of_atoms": 0.36, "density_g_per_cm3": 3.83, "volume_Å3_per_atom": 12.65, "magnetic_order": "ferromagnetic", "kind_of_order_is_decided_in_this_method": false, "net_moment_μB_per_formula_unit": 0.99, "dimensions_of_bonding": 1, "is_polar": true, "nearest_neighbours_Å": {"O–O": 1.14, "Pd–F": 1.89}, "neighbours": {"Pd": "6 F (3 at 1.89, 1 at 1.90 and 2 at 1.95 Å) [PdF₆ octahedron, angles 85 to 95°]", "O1 and O2": "1 O at 1.14 Å", "F1, F2, F4 and F5": "1 Pd at 1.89 to 1.90 Å", "F3": "2 Pd at 1.95 Å (167° apart)"}, "shortest_distances_of_other_pairs_Å": {"Pd–Pd": 3.87}, "lowest_mixture_of_other_formulas": [{"formula": "PdF4", "space_group": "I4_1md", "share_of_atoms": 0.625, "formation_energy_eV_per_atom": -1.389, "structure_is_from": "the Materials Project"}, {"formula": "OF", "space_group": "C2", "share_of_atoms": 0.25, "formation_energy_eV_per_atom": -0.121, "structure_is_from": "Alexandria"}, {"formula": "O2", "space_group": "C2/m", "share_of_atoms": 0.125, "formation_energy_eV_per_atom": -0.068, "structure_is_from": "the Materials Project"}], "energy_above_that_mixture_meV_per_atom": -3}, "structure": {"cell": {"a": 3.874, "b": 4.838, "c": 6.399, "alpha": 69.34, "beta": 72.41, "gamma": 66.64}, "sites": [["Pd", "1a", 0, 0, 0], ["O", "1a", 0.2206, 0.5025, 0.4955], ["O", "1a", 0.5139, 0.5071, 0.4951], ["F", "1a", 0.1412, 0.5672, 0.1495], ["F", "1a", 0.1803, 0.9358, 0.7062], ["F", "1a", 0.495, -0.027, 0.0373], ["F", "1a", 0.8214, 0.0658, 0.2938], ["F", "1a", 0.8602, 0.4312, 0.8488]], "relaxed_in": "r²SCAN+rVV10", "before_relaxation": {"source": "a calculated one from the Alexandria database", "space_group": "P1", "cell": {"a": 4.03, "b": 5.398, "c": 6.327, "alpha": 69.89, "beta": 71.63, "gamma": 68.36}, "sites": [["Pd", "1a", 0, 0, 0], ["O", "1a", 0.2098, 0.5013, 0.4985], ["O", "1a", 0.5086, 0.4909, 0.497], ["F", "1a", 0.1181, 0.6089, 0.1466], ["F", "1a", 0.1839, 0.934, 0.7], ["F", "1a", 0.4791, 0.0152, 0.0276], ["F", "1a", 0.8208, 0.0636, 0.3022], ["F", "1a", 0.8761, 0.3911, 0.8511]]}}, "notes_on_the_results": {"notes": ["DFT reaches this structure both by itself and after a learned potential has taken the relaxation's first steps. No distortion of lower symmetry was looked for, except any that an order of spins or orbitals brings, so the crystal may be unstable against one.", "The states at the Fermi level are averaged over about 0.1 eV. Its bands overlap so little that this average may be what gives it most of them, so they and the Sommerfeld coefficient are only rough.", "Through its 6 F, Pd shares corners with 2 Pd (Pd–F–Pd 167°). That count leaves out O.", "The strongest bonds, judged by their lengths, form chains and separate O₂ groups, and the shortest contact between those is O–F at 2.22 Å.", "The magnetic order is undecided, since the lowest states are too close to rank with confidence.", "Any gap is under 0.05 eV, as the valence and conduction bands touch or nearly do. They are at most 0.04 eV apart. The crystal's O₂ or O₃ groups have unpaired electrons, which r²SCAN+rVV10 spreads into a band. The superoxides of K, Rb and Cs are really insulators (Kováčik et al., 2012, arXiv:1206.1423), and this crystal may well be one too."]}, "run_times": {"relaxation_and_ground_state": ["The learned potential PET-MAD, first guess at the structure, which DFT may not use (8 atoms): 17 s on 4 vCPUs (Intel Xeon).", "r²SCAN+rVV10 single point, 3 runs (8 atoms): from 17 s (192 k-points, light settings) to 26 s (90 k-points, spin-polarised) on 4 vCPUs (AMD EPYC), summing to 66 s.", "r²SCAN+rVV10 single point, 24 runs (spin-polarised, light settings): from 8 s (8 atoms, 192 k-points) to 18 s (16 atoms, 96 k-points) on 16 vCPUs, summing to 4.8 min.", "r²SCAN+rVV10 relaxation, 10 runs (spin-polarised): from 12 s (8 atoms, 144 k-points, 3 steps) to 94 s (16 atoms, 480 k-points, 5 steps) on 16 vCPUs (AMD EPYC), summing to 8.8 min.", "r²SCAN+rVV10 single point with band energies, 3 runs (8 atoms, 960 k-points, spin-polarised): from 44 s (bands at 44 k-points) to 72 s (bands at 1,120 k-points) on 16 vCPUs, summing to 3.0 min.", "Together these used 4.5 vCPU-hours."]}}